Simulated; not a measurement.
{"formula": "BaNd2ZnS5", "space_group": "I4/mcm", "property": "infrared spectrum", "method": {"name": "r²SCAN, from the harmonic vibrations at Γ and the Born charges", "program": "our DFT code", "known_error": "In our tests of r²SCAN on 200 measured infrared and Raman lines of 41 crystals, half of the frequencies were within 1.6% and nine in ten within 7%, soft ones worst, but no intensity was compared with a measurement; none of those tests used our PAW files with 4f in the core."}, "notes": ["By symmetry, the optical modes are 3A1g + 2B1g + 4B2g + 6Eg, seen in Raman spectra alone; 5A2u + 8Eu, seen in infrared spectra alone; and 2A1u + 3A2g + 3B1u + B2u, seen in neither.", "Only a few kinds of bond are examined in naming a mode's motion, so it may also stretch others.", "The lines are at their harmonic, transverse frequencies. Stability away from Γ wasn't calculated. Intensities are areas, averaged over directions and for a mole of the formula as it's written. A relative one has the largest as 100, and is null where symmetry forbids the line. Brackets give the direction of the field that is absorbed. Only the main shares of the kinetic energy are given.", "The remaining notes are on the crystal's structure and ground state.", "Nd is calculated as trivalent, with its 4f electrons held in the core, so their moment and levels are left out. Its PAW file is pslibrary's, regenerated with an added f projector that was set by agreement with VASP.", "The gap in r²SCAN is typically 20 to 30% too narrow, by our tests."], "values": {"infrared_active_lines": 13, "strongest_line_cm-1": 135, "its_intensity_km_per_mol": 1769, "total_intensity_km_per_mol": 4294, "highest_polar_longitudinal_frequency_cm-1": 399, "lines": [{"frequency_cm-1": 63, "symmetry": "A2g", "relative_intensity": null, "raman_active": false, "kinetic_energy": "Ba 90%"}, {"frequency_cm-1": 67, "symmetry": "Eg", "relative_intensity": null, "raman_active": true, "kinetic_energy": "Ba 61%, Nd 36%"}, {"frequency_cm-1": 74, "symmetry": "Eg", "relative_intensity": null, "raman_active": true, "kinetic_energy": "Nd 32%, Zn 32%, Ba 30%"}, {"frequency_cm-1": 76, "symmetry": "Eu (⊥ c)", "relative_intensity": 0, "raman_active": false, "kinetic_energy": "Ba 72%, Nd 25%"}, {"frequency_cm-1": 77, "symmetry": "A2u (∥ c)", "relative_intensity": 7, "raman_active": false, "kinetic_energy": "Ba 77%"}, {"frequency_cm-1": 78, "symmetry": "B1g", "relative_intensity": null, "raman_active": true, "kinetic_energy": "Nd 98%"}, {"frequency_cm-1": 88, "symmetry": "B1u", "relative_intensity": null, "raman_active": false, "kinetic_energy": "Nd 99%"}, {"frequency_cm-1": 93, "symmetry": "Eu (⊥ c)", "relative_intensity": 0, "raman_active": false, "kinetic_energy": "Nd 73%"}, {"frequency_cm-1": 102, "symmetry": "A1u", "relative_intensity": null, "raman_active": false, "kinetic_energy": "S 100%"}, {"frequency_cm-1": 116, "symmetry": "Eg", "relative_intensity": null, "raman_active": true, "kinetic_energy": "S 61%, Zn 21%", "motion": "turns ZnS₄ groups"}, {"frequency_cm-1": 121, "symmetry": "B2u", "relative_intensity": null, "raman_active": false, "kinetic_energy": "S 100%", "motion": "turns ZnS₄ groups"}, {"frequency_cm-1": 125, "symmetry": "A2g", "relative_intensity": null, "raman_active": false, "kinetic_energy": "Nd 78%"}, {"frequency_cm-1": 127, "symmetry": "Eu (⊥ c)", "relative_intensity": 2, "raman_active": false, "kinetic_energy": "Zn 45%, S 44%"}, {"frequency_cm-1": 127, "symmetry": "B2g", "relative_intensity": null, "raman_active": true, "kinetic_energy": "Nd 45%, Zn 41%"}, {"frequency_cm-1": 127, "symmetry": "A1g", "relative_intensity": null, "raman_active": true, "kinetic_energy": "Nd 99%"}, {"frequency_cm-1": 135, "symmetry": "Eu (⊥ c)", "relative_intensity": 100, "raman_active": false, "kinetic_energy": "S 77%, Nd 20%", "motion": "stretches Nd–S"}, {"frequency_cm-1": 147, "symmetry": "A2u (∥ c)", "relative_intensity": 12, "raman_active": false, "kinetic_energy": "S 93%", "motion": "stretches Nd–S"}, {"frequency_cm-1": 152, "symmetry": "Eg", "relative_intensity": null, "raman_active": true, "kinetic_energy": "S 60%, Zn 23%"}, {"frequency_cm-1": 153, "symmetry": "B1g", "relative_intensity": null, "raman_active": true, "kinetic_energy": "S 98%", "motion": "bends ZnS₄ groups"}, {"frequency_cm-1": 157, "symmetry": "Eu (⊥ c)", "relative_intensity": 5, "raman_active": false, "kinetic_energy": "S 53%, Nd 24%, Zn 22%", "motion": "stretches Nd–S"}, {"frequency_cm-1": 158, "symmetry": "A2g", "relative_intensity": null, "raman_active": false, "kinetic_energy": "S 86%", "motion": "turns ZnS₄ groups"}, {"frequency_cm-1": 161, "symmetry": "A2u (∥ c)", "relative_intensity": 34, "raman_active": false, "kinetic_energy": "S 78%"}, {"frequency_cm-1": 171, "symmetry": "B1u", "relative_intensity": null, "raman_active": false, "kinetic_energy": "S 100%", "motion": "bends ZnS₄ groups"}, {"frequency_cm-1": 175, "symmetry": "Eg", "relative_intensity": null, "raman_active": true, "kinetic_energy": "S 83%", "motion": "bends ZnS₄ groups"}, {"frequency_cm-1": 191, "symmetry": "A2u (∥ c)", "relative_intensity": 0, "raman_active": false, "kinetic_energy": "Zn 53%, Nd 31%"}, {"frequency_cm-1": 191, "symmetry": "B2g", "relative_intensity": null, "raman_active": true, "kinetic_energy": "Nd 52%, Zn 30%, S 17%", "motion": "stretches Nd–S"}, {"frequency_cm-1": 211, "symmetry": "B2g", "relative_intensity": null, "raman_active": true, "kinetic_energy": "S 83%", "motion": "bends ZnS₄ groups"}, {"frequency_cm-1": 212, "symmetry": "Eu (⊥ c)", "relative_intensity": 29, "raman_active": false, "kinetic_energy": "S 96%", "motion": "stretches Nd–S"}, {"frequency_cm-1": 218, "symmetry": "A1u", "relative_intensity": null, "raman_active": false, "kinetic_energy": "S 100%"}, {"frequency_cm-1": 221, "symmetry": "A1g", "relative_intensity": null, "raman_active": true, "kinetic_energy": "S 100%", "motion": "bends ZnS₄ groups"}, {"frequency_cm-1": 250, "symmetry": "Eu (⊥ c)", "relative_intensity": 0, "raman_active": false, "kinetic_energy": "S 99%", "motion": "stretches Nd–S"}, {"frequency_cm-1": 318, "symmetry": "Eg", "relative_intensity": null, "raman_active": true, "kinetic_energy": "S 89%", "motion": "stretches Zn–S antisymmetrically"}, {"frequency_cm-1": 350, "symmetry": "Eu (⊥ c)", "relative_intensity": 26, "raman_active": false, "kinetic_energy": "S 91%", "motion": "stretches Zn–S antisymmetrically"}, {"frequency_cm-1": 367, "symmetry": "A2u (∥ c)", "relative_intensity": 27, "raman_active": false, "kinetic_energy": "S 82%, Zn 17%", "motion": "stretches Zn–S antisymmetrically"}, {"frequency_cm-1": 372, "symmetry": "B1u", "relative_intensity": null, "raman_active": false, "kinetic_energy": "S 100%", "motion": "stretches Zn–S symmetrically"}, {"frequency_cm-1": 382, "symmetry": "A1g", "relative_intensity": null, "raman_active": true, "kinetic_energy": "S 99%", "motion": "stretches Zn–S symmetrically"}, {"frequency_cm-1": 383, "symmetry": "B2g", "relative_intensity": null, "raman_active": true, "kinetic_energy": "S 85%", "motion": "stretches Zn–S antisymmetrically"}]}, "structure": {"cell": {"a": 7.895, "c": 13.629}, "sites": [["Ba", "4a", 0, 0, 0.25], ["Nd", "8h", 0.1621, 0.6621, 0], ["Zn", "4b", 0, 0.5, 0.25], ["S", "4c", 0, 0, 0], ["S", "16l", 0.1488, 0.6488, 0.3655]], "relaxed_in": "r²SCAN", "starting_structure": "a measured one from the Crystallography Open Database"}, "ground_state": {"method": "r²SCAN", "program": "our DFT code", "energy_above_hull_meV_per_atom": 14, "magnetic_order_without_4f_moments": "none"}, "notes_on_the_results": {"notes": ["The Born charges, as means over directions and each element's atoms, are 2.90 for Ba, 4.03 for Nd, 2.10 for Zn and −2.61 for S. A line's dipole needn't follow from the mean Born charges, since their principal values run from 3.26 to 4.67 for Nd, from 1.61 to 3.07 for Zn and from −3.27 to −1.77 for S."]}, "run_times": {"this_property": ["Our DFT code, r²SCAN DFPT Γ-point phonons, permittivity and Born charges with their ground state (18 atoms, 32 k-points, 32-point k-mesh for the field's response in a reduced basis): 6.2 min on 16 vCPUs (AMD EPYC)."]}}